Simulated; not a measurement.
{"formula": "ScVCu4Al2", "space_group": "P4/mmm", "property": "relaxed structure and formation energy", "method": {"name": "r²SCAN", "program": "dft", "known_error": "On magnetic metals in our tests, it missed measured formation enthalpies by 0.08 eV per atom and volumes by 2% on average. Its competing phases and elements may have used any of our builds. Put on one zero, their energies agreed within 0.13 meV per atom in nine of ten, but about one magnetic run in fifty ended in another state."}, "notes": ["A learned potential took the relaxation's first steps, and DFT finished it. No distortion of lower symmetry was looked for, except any that an order of spins or orbitals brings, so the crystal may be unstable against one.", "The hull is built from a list of measured and predicted phases of these elements, in the same method. Most of those were relaxed by a learned potential and then loosely by DFT, which in a few left the potential's cell as it was.", "In our tests the cohesive energies of 22 transition metals missed by 0.4 eV per atom on average, and a compound carries its elements' errors in proportion.", "The states at the Fermi level are averaged over about 0.1 eV.", "A label such as Al1 counts that element's sites, in the structure's order.", "Our list of phases has no other structure of this formula, so none was compared.", "r²SCAN can give a metal moments that are too large, or that the real one lacks, and can choose the wrong order."], "caution": "Some of these results are doubtful; see the notes after them.", "values": {"formation_energy_eV_per_atom": -0.268, "energy_above_hull_meV_per_atom": 70, "cohesive_energy_eV_per_atom": 4.2, "band_gap_eV": 0.0, "states_at_fermi_level_per_eV_per_atom": 0.36, "unenhanced_sommerfeld_coefficient_mJ_per_K2_per_mol_of_atoms": 0.84, "density_g_per_cm3": 6.08, "volume_Å3_per_atom": 13.79, "magnetic_order": "antiferromagnetic", "kind_of_order_is_decided_in_this_method": true, "net_moment_μB_per_formula_unit": 0.0, "dimensions_of_bonding": 3, "is_polar": false, "nearest_neighbours_Å": {"Cu–Al": 2.58, "V–Cu": 2.58, "Sc–Cu": 2.65}, "neighbours": {"Sc": "8 Cu at 2.65 Å and 6 Al (2 at 3.00 and 4 at 3.03 Å)", "V": "8 Cu at 2.58 Å and 6 Al (2 at 3.00 and 4 at 3.03 Å)", "Cu": "2 V at 2.58 Å, 4 Al (2 at 2.58 and 2 at 2.65 Å), 2 Sc at 2.65 Å and 5 Cu (1 at 2.87 and 4 at 3.03 Å)", "Al1": "8 Cu at 2.58 Å, 2 Sc at 3.00 Å and 4 V at 3.03 Å", "Al2": "8 Cu at 2.65 Å, 2 V at 3.00 Å and 4 Sc at 3.03 Å"}, "lowest_mixture_of_other_formulas": [{"formula": "Sc6Cu16Al7", "space_group": "Fm-3m", "share_of_atoms": 0.604, "formation_energy_eV_per_atom": -0.403, "structure_is_by_analogy": true}, {"formula": "V3Al", "space_group": "Fm-3m", "share_of_atoms": 0.167, "formation_energy_eV_per_atom": -0.278, "structure_is_from": "our own calculations"}, {"formula": "Cu3Al", "space_group": "Pmmn", "share_of_atoms": 0.139, "formation_energy_eV_per_atom": -0.199, "structure_is_from": "the Materials Project"}, {"formula": "Cu9Al4", "space_group": "P-43m", "share_of_atoms": 0.09, "formation_energy_eV_per_atom": -0.23, "structure_is_from": "the Materials Project"}], "energy_above_that_mixture_meV_per_atom": 70}, "structure": {"cell": {"a": 4.286, "c": 6.006}, "sites": [["Sc", "1a", 0, 0, 0], ["V", "1d", 0.5, 0.5, 0.5], ["Cu", "4i", 0, 0.5, 0.2609], ["Al", "1b", 0, 0, 0.5], ["Al", "1c", 0.5, 0.5, 0]], "relaxed_in": "r²SCAN", "before_relaxation": {"source": "a calculated one from the Open Quantum Materials Database", "space_group": "P4/mmm", "cell": {"a": 4.254, "c": 6.069}, "sites": [["Sc", "1a", 0, 0, 0], ["V", "1d", 0.5, 0.5, 0.5], ["Cu", "4i", 0, 0.5, 0.2645], ["Al", "1b", 0, 0, 0.5], ["Al", "1c", 0.5, 0.5, 0]]}}, "notes_on_the_results": {"notes": ["The formation energy is relative to hcp Sc (ferromagnetic in r²SCAN, unlike the real metal; the moments lower that metal by about 40 meV per Sc atom), bcc V, fcc Cu and fcc Al.", "In its magnetic order, a distortion strains the crystal by up to 0.5%, which is averaged out in the structure that is given."]}, "run_times": {"relaxation_and_ground_state": ["The learned potential PET-OMat, first guess at the structure, which DFT may not use (8 atoms): 8 s on 4 vCPUs (Intel Xeon).", "r²SCAN single point, 10 runs: from 7 s (8 atoms, 392 k-points, light settings) to 67 s (16 atoms, 200 k-points, spin-polarised, light settings) on 4 vCPUs (Intel Xeon), summing to 4.7 min.", "r²SCAN single point, 4 runs (16 atoms, spin-polarised): from 10 s (250 k-points, light settings) to 28 s (384 k-points) on 16 vCPUs, summing to 63 s.", "r²SCAN relaxation, 2 runs (spin-polarised): 8 s (8 atoms, 360 k-points, 4 steps) and 23 s (16 atoms, 225 k-points, 5 steps) on 16 vCPUs.", "r²SCAN single point with band energies (16 atoms, 384 k-points, bands at 168 k-points, spin-polarised): 56 s on 16 vCPUs (Intel Xeon).", "Together these used 59 vCPU-minutes."]}}